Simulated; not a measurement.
{"formula": "Hf2Zr3In", "space_group": "Pmc2_1", "property": "relaxed structure and formation energy", "method": {"name": "r²SCAN", "program": "dft", "known_error": "On alloys and other crystals with few anions or none in our tests, it missed measured formation enthalpies by 0.05 eV per atom and volumes by 1.5% on average. Its competing phases and elements may have used any of our builds. Put on one zero, their energies agreed within 0.13 meV per atom in nine of ten, but about one magnetic run in fifty ended in another state."}, "notes": ["A learned potential took the relaxation's first steps, and DFT finished it. No distortion of lower symmetry was looked for, except any that an order of spins or orbitals brings, so the crystal may be unstable against one.", "The values with spin–orbit coupling rest on a further run, with no atom moved. All the others leave it out.", "The hull is built from a list of measured and predicted phases of these elements, in the same method. Most of those were relaxed by a learned potential and then loosely by DFT, which in a few left the potential's cell as it was.", "In our tests the cohesive energies of 22 transition metals missed by 0.4 eV per atom on average, and a compound carries its elements' errors in proportion.", "The states at the Fermi level are averaged over about 0.1 eV.", "A label such as Hf1 counts that element's sites, in the structure's order.", "The formation energy is relative to hcp Hf, ω-Zr (lower in r²SCAN than its usual form) and tetragonal In.", "Our list of phases has no other structure of this formula, so none was compared."], "structure": {"cell": {"a": 5.175, "b": 9.407, "c": 5.605}, "sites": [["Hf", "2a", 0, 0.0857, 0], ["Hf", "2b", 0.5, 0.2545, 0.1498], ["Zr", "2a", 0, 0.2437, 0.5004], ["Zr", "2a", 0, 0.4291, 0.9432], ["Zr", "2b", 0.5, 0.0819, 0.6772], ["In", "2b", 0.5, 0.4158, 0.6338]], "relaxed_in": "r²SCAN", "before_relaxation": {"source": "a calculated one from the Alexandria database", "space_group": "Pmc2_1", "cell": {"a": 5.181, "b": 9.415, "c": 5.608}, "sites": [["Hf", "2a", 0, 0.0857, 0], ["Hf", "2b", 0.5, 0.2525, 0.1544], ["Zr", "2a", 0, 0.2443, 0.497], ["Zr", "2a", 0, 0.4255, 0.9515], ["Zr", "2b", 0.5, 0.0827, 0.6784], ["In", "2b", 0.5, 0.4164, 0.6395]]}}, "values": {"formation_energy_eV_per_atom": -0.113, "energy_above_hull_meV_per_atom": 85, "cohesive_energy_eV_per_atom": 5.48, "band_gap_eV": 0.0, "states_at_fermi_level_per_eV_per_atom": 0.93, "unenhanced_sommerfeld_coefficient_mJ_per_K2_per_mol_of_atoms": 2.18, "density_g_per_cm3": 9.07, "volume_Å3_per_atom": 22.73, "magnetic_order": "none", "formation_energy_with_spin_orbit_eV_per_atom": -0.117, "band_gap_with_spin_orbit_eV": 0.0, "states_at_fermi_level_with_spin_orbit_per_eV_per_atom": 0.92, "dimensions_of_bonding": 3, "is_polar": true, "nearest_neighbours_Å": {"Zr–Zr": 3.03, "Hf–In": 3.1, "Hf–Zr": 3.1}, "neighbours": {"Hf1": "8 Zr at 3.10 to 3.25 Å and 4 Hf (2 at 3.15 and 2 at 3.23 Å) [anticuboctahedron]", "Hf2": "3 In (1 at 3.10, 1 at 3.11 and 1 at 3.27 Å), 7 Zr at 3.11 to 3.37 Å and 2 Hf at 3.15 Å [anticuboctahedron]", "Zr1": "5 Zr (4 at 3.03 to 3.16 and 1 at 3.58 Å), 5 Hf (1 at 3.10, 2 at 3.17 and 2 at 3.25 Å) and 2 In at 3.14 Å [anticuboctahedron]", "Zr2": "5 Zr (4 at 3.03 to 3.10 and 1 at 3.58 Å), 4 In (2 at 3.12 and 2 at 3.16 Å) and 3 Hf (1 at 3.25 and 2 at 3.28 Å) [anticuboctahedron]", "Zr3": "7 Hf at 3.11 to 3.37 Å, 1 In at 3.15 Å and 4 Zr (2 at 3.16 and 2 at 3.20 Å) [anticuboctahedron]", "In": "3 Hf (1 at 3.10, 1 at 3.11 and 1 at 3.27 Å), 7 Zr at 3.12 to 3.16 Å and 2 In at 3.22 Å [anticuboctahedron]"}, "lowest_mixture_of_other_formulas": [{"formula": "Zr3In", "space_group": "Pm-3m", "share_of_atoms": 0.667, "formation_energy_eV_per_atom": -0.298, "structure_is_from": "the Materials Project"}, {"formula": "Hf", "share_of_atoms": 0.333}], "energy_above_that_mixture_meV_per_atom": 85}, "notes_on_the_results": {"notes": ["No lower state came from starting with parallel or opposed spins. The first, coarse run had moments, which died in the relaxation."]}, "run_times": {"relaxation_and_ground_state": ["The learned potential PET-MAD, first guess at the structure, which DFT may not use (12 atoms): 13 s on 4 vCPUs (AMD EPYC).", "r²SCAN single point, 13 runs (12 atoms): from 13 s (128 k-points, light settings) to 2.4 min (120 k-points, spin-polarised, light settings) on 4 vCPUs, summing to 18 min.", "r²SCAN single point, 8 runs: from 16 s (12 atoms, 120 k-points, spin-polarised, light settings) to 58 s (24 atoms, 64 k-points, spin-polarised, light settings) on 16 vCPUs, summing to 4.5 min.", "r²SCAN relaxation, 2 runs (12 atoms, 144 k-points, spin-polarised, 8 steps): 47 s to 1.8 min each on 16 vCPUs.", "r²SCAN single point with band energies (12 atoms, 150 k-points, bands at 165 k-points): 48 s on 16 vCPUs (Intel Xeon).", "r²SCAN single point with density of states (12 atoms, 90 k-points, 720-point k-mesh for the density of states): 32 s on 16 vCPUs (Intel Xeon).", "r²SCAN+SOC single point with density of states (12 atoms, 90 k-points, 720-point k-mesh for the density of states): 2.1 min on 16 vCPUs (Intel Xeon).", "Together these used 4.0 vCPU-hours."]}}